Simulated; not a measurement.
{"formula": "La2Rh3InAs4", "space_group": "P-4m2", "property": "orbital make-up of the electronic states", "method": {"name": "r²SCAN, with Löwdin's projections of the states", "program": "our DFT code", "known_error": "In our tests on 61 crystals, our DFT code and VASP agreed within 0.05 eV on a centre and 1 point on a share nine times in ten, but another choice of orbitals often changes a share by 10 to 60% of itself, and typically moves a centre by 0.1 eV, or by 0.3 for an early metal's d and 0.7 for a metal's p."}, "notes": ["Our DFT code projects the states on free atoms' orbitals, made orthogonal by Löwdin's method, and our own script averages over energy, so counts and shares are approximate.", "A shell's centre is the mean energy of the middle 80% of its filled states, over all its element's atoms, and its marks are the means around their 10% and 90% points. Its count includes its share of the bonds, so a formally empty shell has one too.", "Energies are from the Fermi level, and states are counted down to −12 eV, or −17 for La 5d, In 5s, In 5p, As 4s and As 4p. A shell may have gaps between its marks, so its centre is a mean and needn't be a level. Weight in a distant band can pull a mark far out, and the centre too.", "Densities of states are of both spins, and are converged to about 5%, except beside narrow peaks and in dips. Those at the Fermi level are averaged over about 0.1 eV, so beside a steep edge they take in its tail.", "The rest of the states lies in shells that aren't named, such as most elements' outer s, or in no orbital, as between the atoms. Most metals' empty p shells aren't projected on, so their neighbours' counts and shares take in part of that weight.", "The d shell of La is wide enough to take in part of the neighbours' states, so its weight in the filled states and at the Fermi level can be too high.", "The f shell of La is empty in the free atom, so its count is mixed in from other states, and its weight in the filled states and at the Fermi level depends much on the projection.", "These states are calculated without spin–orbit coupling, which would split In 5p."], "structure": {"cell": {"a": 4.376, "c": 10.379}, "sites": [["La", "2g", 0, 0.5, 0.2688], ["Rh", "1a", 0, 0, 0], ["Rh", "2g", 0, 0.5, 0.61], ["In", "1b", 0.5, 0.5, 0], ["As", "1c", 0.5, 0.5, 0.5], ["As", "1d", 0, 0, 0.5], ["As", "2g", 0, 0.5, 0.8456]], "relaxed_in": "r²SCAN", "starting_structure": "a calculated one from the Alexandria database"}, "values": {"filled_shells": {"La 5d": {"electrons_per_atom": 2.1, "centre_eV": -2.99, "lower_mark_eV": null, "upper_mark_eV": -0.7}, "La 4f": {"electrons_per_atom": 0.2, "centre_eV": -1.87, "lower_mark_eV": -5.1, "upper_mark_eV": -0.3}, "Rh 4d": {"electrons_per_atom": 8.3, "centre_eV": -2.75, "lower_mark_eV": -5.2, "upper_mark_eV": -1.0}, "In 5s": {"electrons_per_atom": 1.0, "centre_eV": -6.83, "lower_mark_eV": -11.6, "upper_mark_eV": -2.0}, "In 5p": {"electrons_per_atom": 1.9, "centre_eV": null, "lower_mark_eV": null, "upper_mark_eV": -1.2}, "As 4s": {"electrons_per_atom": 1.5, "centre_eV": -11.84, "lower_mark_eV": -12.9, "upper_mark_eV": -6.6}, "As 4p": {"electrons_per_atom": 3.4, "centre_eV": -4.22, "lower_mark_eV": -6.5, "upper_mark_eV": -1.2}}, "states_at_the_fermi_level_per_eV_per_atom": 0.37, "mean_states_per_eV_per_atom_in_ranges_from_the_fermi_level": {"−1.5 to 0 eV": 0.59, "−0.3 to 0 eV": 0.33, "0 to 0.3 eV": 0.36, "0 to 1.5 eV": 0.46}, "shares_at_the_fermi_level_percent": {"Rh 4d": 38, "As 4p": 25, "La 5d": 16, "As 4s": 5, "La 4f": 5, "In 5p": 3, "In 5s": 2, "the rest": 6}, "states_at_the_fermi_level_per_eV_per_atom_of_its_element": {"La 5d": 0.3, "La 4f": 0.092, "Rh 4d": 0.47, "In 5s": 0.086, "In 5p": 0.1, "As 4s": 0.05, "As 4p": 0.23}}, "ground_state": {"method": "r²SCAN", "program": "our DFT code", "energy_above_hull_meV_per_atom": 135, "magnetic_order": "none"}, "notes_on_the_results": {"notes": ["Part of In 5p lies far down, among the s bands, which pull its lower mark down to −11.8 eV, and can pull its centre too, which comes out at −4.83 eV, so neither is given as a value.", "Part of La 5d lies far down, among the s bands, which pull its lower mark down to −9.1 eV, so that isn't given as a value.", "Within 1.5 eV of the Fermi level the density of states, per eV and atom and averaged over about 0.1 eV, is highest (1.00) at the lower end of that range. Within 1.5 eV of the Fermi level it is lowest (0.22) at +0.55 eV."]}, "run_times": {"this_property": ["Our DFT code, r²SCAN single point with density of states (10 atoms, 256 k-points, 1,575-point k-mesh for the density of states): 41 s on 16 vCPUs (Intel Xeon)."]}}